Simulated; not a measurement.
{"formula": "AgBiNiTe3", "space_group": "Pnma", "property": "orbital make-up of the electronic states", "method": {"name": "r²SCAN+rVV10, with Löwdin's projections of the states", "program": "our DFT code", "known_error": "In our tests on 61 crystals, our DFT code and VASP agreed within 0.05 eV on a centre and 1 point on a share nine times in ten, but another choice of orbitals often changes a share by 10 to 60% of itself, and typically moves a centre by 0.1 eV, or by 0.3 for an early metal's d and 0.7 for a metal's p."}, "notes": ["Our DFT code projects the states on free atoms' orbitals, made orthogonal by Löwdin's method, and our own script averages over energy, so counts and shares are approximate.", "A shell's centre is the mean energy of the middle 80% of its filled states, over all its element's atoms, and its marks are the means around their 10% and 90% points. Its count includes its share of the bonds, so a formally empty shell has one too.", "Energies are from the Fermi level, and states are counted down to −12 eV, or −17 for Bi 6s, Bi 6p, Te 5s and Te 5p. A shell may have gaps between its marks, so its centre is a mean and needn't be a level. Weight in a distant band can pull a mark far out, and the centre too.", "Densities of states are of both spins, and are converged to about 5%, except beside narrow peaks and in dips. Those at the Fermi level are averaged over about 0.1 eV, so beside a steep edge they take in its tail.", "The rest of the states lies in shells that aren't named, such as most elements' outer s, or in no orbital, as between the atoms. Most metals' empty p shells aren't projected on, so their neighbours' counts and shares take in part of that weight.", "These states are calculated without spin–orbit coupling, which would split Bi 6p and Te 5p.", "The remaining notes are on the crystal's structure and ground state.", "r²SCAN+rVV10 puts Cu's and Ag's filled d levels too high, so such a compound's gap is typically 0.6 to 1.1 eV too narrow, and can close."], "structure": {"cell": {"a": 14.305, "b": 8.217, "c": 5.283}, "sites": [["Ag", "4c", 0.2355, 0.25, 0.4906], ["Bi", "4c", 0.4236, 0.25, 0.1673], ["Ni", "4a", 0, 0, 0], ["Te", "4c", 0.0606, 0.25, 0.77], ["Te", "8d", 0.15, 0.5157, 0.2427]], "relaxed_in": "r²SCAN+rVV10", "starting_structure": "a calculated one from the Open Quantum Materials Database"}, "values": {"filled_shells": {"Ag 4d": {"electrons_per_atom": 9.8, "centre_eV": -4.95, "lower_mark_eV": -5.8, "upper_mark_eV": -3.6}, "Bi 6s": {"electrons_per_atom": 1.9, "centre_eV": -11.17, "lower_mark_eV": -13.2, "upper_mark_eV": -6.4}, "Bi 6p": {"electrons_per_atom": 2.9, "centre_eV": -3.45, "lower_mark_eV": null, "upper_mark_eV": -1.2}, "Ni 3d": {"electrons_per_atom": 8.9, "centre_eV": -2.28, "lower_mark_eV": -3.8, "upper_mark_eV": -1.3}, "Te 5s": {"electrons_per_atom": 1.9, "centre_eV": -11.7, "lower_mark_eV": -13.1, "upper_mark_eV": -7.6}, "Te 5p": {"electrons_per_atom": 4.3, "centre_eV": -3.37, "lower_mark_eV": -5.8, "upper_mark_eV": -0.9}}, "states_at_the_fermi_level_per_eV_per_atom": 0.22, "mean_states_per_eV_per_atom_in_ranges_from_the_fermi_level": {"−1.5 to 0 eV": 0.55, "−0.3 to 0 eV": 0.19, "0 to 0.3 eV": 0.43, "0 to 1.5 eV": 0.5}, "shares_at_the_fermi_level_percent": {"Te 5p": 48, "Bi 6p": 20, "Ni 3d": 16, "Ag 4d": 4, "Te 5s": 4, "the rest": 8}, "states_at_the_fermi_level_per_eV_per_atom_of_its_element": {"Ag 4d": 0.057, "Bi 6s": 0.005, "Bi 6p": 0.27, "Ni 3d": 0.21, "Te 5s": 0.016, "Te 5p": 0.21}}, "ground_state": {"method": "r²SCAN+rVV10", "program": "our DFT code", "energy_above_hull_meV_per_atom": 84, "magnetic_order": "none"}, "notes_on_the_results": {"notes": ["Part of Bi 6p lies far down, among the s bands, which pull its lower mark down to −7.8 eV, so that isn't given as a value.", "Within 1.5 eV of the Fermi level the density of states, per eV and atom and averaged over about 0.1 eV, is highest (1.02) at the lower end of that range. Within 1.5 eV of the Fermi level it is lowest (0.17) at −0.10 eV.", "The remaining notes are on the crystal's structure and ground state.", "The crystal's relaxation began in space group P2_12_12_1 with 24 atoms in the primitive cell, and ended within 0.03 Å of the higher symmetry of space group Pnma.", "Spin–orbit coupling takes the ground state's density of states at the Fermi level from 0.22 to 0.29 per eV per atom."]}, "run_times": {"this_property": ["Our DFT code, r²SCAN+rVV10 single point with density of states (24 atoms, 105 k-points, 520-point k-mesh for the density of states): 7.1 min on 16 vCPUs (Intel Xeon)."]}}